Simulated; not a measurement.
{"formula": "CaZrCo4P4", "space_group": "P4/mmm", "property": "magnetocrystalline anisotropy and orbital moments", "method": {"name": "r²SCAN with spin–orbit coupling, in the projected form, by second variation, summed by tetrahedra, without the spins' canting", "program": "dft", "known_error": "On 20 ferromagnetic metals in our tests, given their measured structures and orders, it had the measured easy direction for 16 and the anisotropy constant within a factor of two for 10, but another order can reverse its sign. r²SCAN has no unique form for spins that can tilt. On 60 random magnets with small cells, in the DFT code but with smearing, older PAW data and coarser k-meshes, the spin–orbit part in its multicollinear form, which we trust less, differed from the projected form's by a median of 21%, and had the other sign for 6."}, "notes": ["These values belong to the calculated collinear order, which may well not be the real one, and another order would have others.", "The anisotropy field is 2K/M, the magnetic hardness is √(K/μ₀M²), and the bound on the energy product is for a coercivity as large as that field.", "The anisotropy is for 0 K, and includes the dipolar energy. We haven't tested the orbital moments against measurements.", "The remaining notes are on the crystal's structure and ground state.", "r²SCAN puts the magnetic metals Cr, Fe and Co too low in energy beside many of their compounds, so one that has been made can seem unstable, most of all where that element is among its competing phases.", "r²SCAN can give a metal moments that are too large, or that the real one lacks, and can choose the wrong order."], "caution": "The crystal's structure or ground state is in some doubt; see the notes after the results.", "values": {"anisotropy_constant_MJ_per_m3": 0.24, "anisotropy_energy_meV_per_magnetic_atom": 0.049, "easy_axis": "c", "direction_is_clear_of_the_k_point_error": true, "anisotropy_field_T": 2.3, "magnetic_hardness_parameter": 2.15, "bound_on_the_energy_product_kJ_per_m3": 13, "spin_magnetisation_T": 0.26, "orbital_moments_μB": {"spins along c": {"Zr": 0.009, "Co": 0.028}, "spins along a": {"Zr": 0.01, "Co": 0.015}}}, "structure": {"cell": {"a": 3.779, "c": 9.299}, "sites": [["Ca", "1a", 0, 0, 0], ["Zr", "1d", 0.5, 0.5, 0.5], ["Co", "4i", 0, 0.5, 0.2587], ["P", "2g", 0, 0, 0.3774], ["P", "2h", 0.5, 0.5, 0.1326]], "relaxed_in": "r²SCAN", "starting_structure": "a calculated one, made by putting other elements into a structure from the Materials Project or the Crystallography Open Database and relaxing it with the learned potential PET-OMat"}, "ground_state": {"method": "r²SCAN", "program": "dft", "energy_above_hull_meV_per_atom": 26, "magnetic_order": "ferromagnetic", "kind_of_order_is_decided_in_this_method": false}, "notes_on_the_results": {"notes": ["Spin–orbit coupling is added to the collinear state by second variation. In r²SCAN the spin moments within atomic spheres are Zr 0.04, Co 0.76 μB.", "The easy axis is c. Spins at right angles to it, along a, cost 0.049 meV per magnetic atom more, so K = 0.238 MJ/m³, to within about 0.023 from the k-points and how they are summed.", "In meV per magnetic atom, the energy along a less that along c is made of +0.048 from spin–orbit coupling in second variation with smearing, +0.005 from removing the smearing and −0.004 from the dipolar fields between the atoms (without a sample's shape). Half the change in each element's spin–orbit energy is Ca +0.000, Zr −0.001, Co +0.049, P +0.000. That splits what two elements cause together equally between them, and would add up to the first part if second order were exact.", "Orbital moments are means over a site's atoms, projected on orthogonalised (Löwdin) atomic orbitals, in second variation, and positive where parallel to the atom's spin.", "The dipolar part is summed over the spin density of the run without spin–orbit coupling. It leaves out each atom's field on itself, taking an atom to be all the points that lie nearest to it.", "In its projected form, r²SCAN sees the spin density only along the direction that is being tested, so a tilt of the spins away from that direction has no exchange field. Symmetry lets the spins cant when they lie along some of these directions. The projected form leaves out the energy of that canting, which can exceed the whole anisotropy, and reverse its sign.", "The finest k-mesh has 2,304 points. The directions' energies are summed on it by tetrahedra, which have no smearing but converge more slowly with the k-mesh. The density, the spin and orbital moments and the elements' shares have a Gaussian smearing of 0.1 eV. The PAW data and the cutoff, of 561 eV, are the defaults of the DFT code.", "The remaining notes are on the crystal's structure and ground state.", "The magnetic order is undecided, since the lowest states are too close to rank with confidence."]}, "run_times": {"this_property": ["r²SCAN single point (10 atoms, 288 k-points, spin-polarised): 34 s on 4 vCPUs (Intel Xeon).", "NumPy and SciPy, dipolar sum over the spin density: 9 s on 4 vCPUs (Intel Xeon).", "r²SCAN single point with force-theorem magnetic anisotropy, continued from the converged state (10 atoms, 288 k-points, 2,304-point k-mesh for the non-self-consistent bands, spin-polarised): 4.6 min on 4 vCPUs (Intel Xeon).", "Together these used 21 vCPU-minutes."]}}